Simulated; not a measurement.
{"molecule": "n-C3F7I", "what": "The cross section and rate for the ionisation of heptafluoro-1-iodopropane by electrons, with its polarisability, in the gas", "formula": "C3F7I", "smiles": "FC(F)(F)C(F)(F)C(F)(F)I", "about": "Each species is calculated as one molecule in vacuum, in its lowest form found. Molecules are chosen to fill series, and some have never been made.", "series": ["The ions of fluoroalkyl iodides, in the gas"], "method": {"structure": "The lowest form found of the neutral, a singlet, from starts that the learned potential OrbMol-v2 proposed. It was relaxed in ωB97X-D3(BJ), in PySCF.", "cross_section": "The binary-encounter-Bethe (BEB) model of Kim and Rudd (Phys. Rev. A 50, 3954), a formula with no fitted constant, on the binding and kinetic energies of Hartree–Fock orbitals from PySCF 2.15.1. Those are in def2-TZVP. The level with the largest share (92%) of the orbital that ωB97X-D3(BJ)'s ion lacks is moved to ωB97M-V's vertical ionisation energy, as is any that lies above that, and the others keep Hartree–Fock's energies, which are often too deep. The rates depend strongly on those levels, so they're rougher than the peak. It's the total over all the ions that a collision gives, but leaves out excitation followed by autoionisation. Orbitals of like energies are listed together. Atoms beyond Ne have that basis uncontracted, and SBKJC core potentials, after Huo and Kim (Chem. Phys. Lett. 319, 576). Ionisation from those cores is left out.", "on_G₀W₀'s_levels": "The same sum, on ωB97X-D3(BJ)'s orbitals in that basis, with their binding energies from PySCF's G₀W₀ (density-fitted, by analytic continuation), and with no level moved. Each estimates a band of the photoelectron spectrum, without spin–orbit coupling, though beyond about 20 eV a real band often breaks up into satellites. Levels that DFT puts deeper than 40 eV only keep DFT's energies, and are marked so. A level's make-up is Löwdin's, in the free atoms' orbitals.", "dipole_and_polarisability": "ωB97M-V without its VV10 term, in PySCF, with all electrons in x2c-TZVPPall and diffuse functions. The polarisability is the electronic part alone, from the dipole in small static fields."}, "checks_against_measurements": ["On 13 measured peak cross sections of main-group molecules (etchants, CO2 and halides of Si, Ga, Ge and Sn), BEB on Hartree–Fock's levels is off by a mean of 1.54 Å² (20.6%), and it misses the limits that were set beforehand (20% in values, 50% in their differences, and 85% of those with the right sign). Its mean signed error is -9.8%, and its largest is 3.71 Å². Its differences between related molecules are 38% off, and 10 of the 11 that are clearly not zero have the right sign. On those 13, BEB on G₀W₀'s levels is off by 22.7%, and misses the limits too. On 7 more (alcohols, oxides of nitrogen and C2H2), which are too few to judge, the two are off by 12.5% and 20.6%, or 16.1% and 19.5% with a rough value for SiMe4.", "The rates, and the cross sections away from the peak, aren't checked.", "On 240 measured photoelectron bands up to 20 eV, of 50 small closed-shell molecules with no metal (matched in order), G₀W₀ is off by a mean of 0.24 eV (1.6%) and at most 1.0 eV, which passes the limit of 3% that was set beforehand. On 58 measured first bands of closed shells, many with heavy atoms, G₀W₀ is off by a mean of 0.15 eV (1.3%) and at most 0.5 eV, which passes the limit of 3% that was set beforehand. Radicals' aren't checked.", "On 16 measured polarisabilities (of hydrides, halides, three metallocenes and OsO4), ωB97M-V is off by a mean of 0.31 Å³ (3.6%), which passes the limit of 6% that was set beforehand, as do its trends. It had no case like this one, so this counts as unchecked."], "vertical_ionisation_energy_eV": {"ωB97M-V": 10.33, "PBE0-D3(BJ)": 10.3, "r²SCAN-D4": 10.23, "B2GP-PLYP-D3(BJ)": 10.35}, "Hartree–Fock_orbitals_[binding_eV,kinetic_eV,electrons]": [[11.1, 15.2, 4, "moved to the ionisation energy"], [13.6, 47.1, 2], [16.3, 73.2, 2], [17.5, 80.4, 2], [18.6, 94.4, 6], [19.0, 91.2, 4], [19.8, 87.5, 6], [20.4, 84.1, 6], [21.1, 67.5, 2], [21.8, 79.9, 2], [22.9, 74.9, 4], [23.6, 72.1, 4], [24.1, 64.6, 2], [24.9, 51.1, 2], [26.1, 62.0, 2], [28.3, 57.2, 2], [30.6, 62.9, 2], [45.3, 105.1, 8], [47.0, 95.3, 4], [48.2, 89.7, 2], [313.3, 436.4, 6], [717.5, 1013.4, 14]], "BEB_cross_section_Å²": {"12 eV": 0.603, "15 eV": 1.67, "20 eV": 3.34, "30 eV": 7.37, "50 eV": 12.0, "70 eV": 13.8, "100 eV": 14.4, "200 eV": 12.9, "500 eV": 8.36, "1000 eV": 5.3}, "its_peak": {"eV": 102, "Å²": 14.4}, "BEB_rate_coefficient_for_Maxwellian_electrons_m³_per_s": {"kT = 2 eV": {"value": 2.8e-16, "with_the_methods'_highest_and_lowest_ionisation_energies": [2.7e-16, 2.9e-16]}, "kT = 3 eV": {"value": 2.2e-15, "with_the_methods'_highest_and_lowest_ionisation_energies": [2.1e-15, 2.2e-15]}, "kT = 5 eV": {"value": 1.4e-14, "with_the_methods'_highest_and_lowest_ionisation_energies": [1.4e-14, 1.4e-14]}, "kT = 10 eV": {"value": 7.7e-14, "with_the_methods'_highest_and_lowest_ionisation_energies": [7.6e-14, 7.8e-14]}}, "on_G₀W₀'s_levels": {"G₀W₀_levels_[binding_eV,kinetic_eV,electrons,make-up]": [[10.7, 16.5, 4, "96% I 5p"], [12.6, 59.8, 2, "41% F 2p, 28% I 5p"], [14.5, 76.0, 2, "67% F 2p"], [15.6, 83.2, 2, "79% F 2p"], [16.0, 96.3, 6, "100% F 2p"], [16.5, 91.8, 4, "98% F 2p"], [17.0, 88.1, 4, "98% F 2p"], [17.6, 85.3, 6, "97% F 2p"], [17.9, 82.6, 2, "93% F 2p"], [18.6, 61.9, 2, "64% F 2p"], [19.7, 82.6, 2, "81% F 2p"], [20.6, 76.2, 4, "73% F 2p"], [21.4, 70.6, 6, "65% F 2p, 23% C 2p"], [22.5, 70.4, 2, "55% F 2p"], [23.3, 54.9, 2, "34% F 2p, 30% I 5s"], [24.7, 46.2, 2, "26% I 5s, 25% C 2p"], [26.7, 64.3, 2, "33% C 2s, 22% C 2p"], [39.0, 105.5, 8, "82% F 2s"], [40.6, 87.7, 2, "66% F 2s, 24% C 2s", "DFT's"], [40.6, 94.1, 4, "71% F 2s"], [286.7, 435.8, 6, "100% C 1s", "DFT's"], [675.6, 1012.8, 14, "100% F 1s", "DFT's"]], "BEB_cross_section_Å²": {"12 eV": 0.401, "15 eV": 1.45, "20 eV": 3.79, "30 eV": 8.79, "50 eV": 14.0, "70 eV": 16.0, "100 eV": 16.7, "200 eV": 14.8, "500 eV": 9.53, "1000 eV": 6.02}, "its_peak": {"eV": 100, "Å²": 16.7}, "BEB_rate_coefficient_for_Maxwellian_electrons_m³_per_s": {"kT = 2 eV": 2.3e-16, "kT = 3 eV": 2e-15, "kT = 5 eV": 1.5e-14, "kT = 10 eV": 8.8e-14}, "agreement": "Its first level, at 10.71 eV, is within 1% of ωB97M-V's vertical ionisation energy without its spin–orbit shift. Its peak is 16% above that on Hartree–Fock's levels, and its rate at kT = 3 eV is 6% below theirs."}, "in_ωB97M-V": {"dipole_moment_D": 1.04, "mean_polarisability_Å³": 11.6}, "atoms_in_ωB97X-D3(BJ)_Å": "F 0.000 0.000 0.000; C 0.382 -0.372 -1.220; F 0.361 0.689 -2.024; F -0.485 -1.274 -1.682; C 1.801 -1.018 -1.187; F 2.090 -1.414 -2.439; F 1.734 -2.096 -0.385; C 2.939 -0.092 -0.682; F 3.013 0.988 -1.475; F 2.654 0.321 0.562; I 4.811 -1.112 -0.686", "run_times": ["ωB97X-D3(BJ) relaxations of a neutral species, with its vibrations, and its single points in four functionals and with spin–orbit coupling, and its ions at that structure, its Hartree–Fock orbitals and its dipole in small fields, in PySCF (11 atoms): 2,008 s on 8 vCPUs (AMD EPYC).", "ωB97X-D3(BJ) single points of a neutral and its cation, with the neutral's Hartree–Fock orbitals and G0W0 levels, in PySCF (11 atoms): 318 s on 8 vCPUs (AMD EPYC)."]}